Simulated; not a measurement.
{"material": "amorphous Ga₂₈Sb₂₇Te₃₉Se₆", "nominal_atomic_percent": {"Ga": 28.0, "Sb": 27.0, "Se": 6.0, "Te": 39.0}, "how_its_cells_were_made": "A learned potential (a NEP) cooled 6 melts of about 100 atoms (starting temperature 1200 K) at 0.7 K/ps, under 0.3 GPa, and another, PET-MAD, annealed them. VASP, in r²SCAN+rVV10 without spin, then relaxed each glass's atoms and volume at 0 K. The melts were cooled under a load, which was chosen to bring six trial glasses near their measured densities. So fast a quench leaves more disorder than a real glass has, and the composition may really crystallise or unmix.", "cells": 6, "density": {"method": "The volume that VASP's r²SCAN+rVV10 gave after the learned potential's quench.", "known_error": "It was about 4% under the measured density in 32 chalcogenide glasses and films.", "g_per_cm3": 5.6}, "thermal_conductivity": {"method": "Calculated by the harmonic theory of Allen and Feldman, in r²SCAN+rVV10 without spin, by our plane-wave PAW DFT code. That relaxed each cell's atoms again at its volume, to 0.003 eV/Å, and found its force constants by perturbation theory, at 420 eV and Γ. They were interpolated to 4×4×4 wavevectors, with the long-ranged forces of the Born charges. Those forces are left out in cells 2, 3, 4 and 6, where the filled and empty levels at that k-point, which may be a defect's, lie within 0.5 eV, and the levels there are smeared by 0.05 eV. A mode's diffusivity sums its couplings to the others by the heat flux, and we gave that sum's delta function a Gaussian's standard deviation of 0.33 to 0.37 meV, which is four spacings of the lower half of the modes. The modes have Bose–Einstein statistics, and the structure is frozen at every temperature. Anharmonicity, the long free paths of sound waves, any electrons' heat and a film's interfaces are left out.", "known_error": "It usually reads low, and it failed its check on changes. For about 35 chalcogenide glasses and films at room temperature, it gave a median of about 0.75 of the measured value, and 0.6 to 1.15 for eight in ten. Most bulk selenides read about 0.7, as did Ge₂Sb₂Te₅, the best-measured film, while one laboratory's films and two Te-rich glasses mostly read high. It followed the changes among bulk Ge–Ga–Se glasses, but among like tellurides it did worse than assuming none. Other temperatures are unchecked, and many such glasses soften or crystallise below 600 K.", "numerical_tests": "In tests on about ten chalcogenide cells, another k-point moved the value at 300 K by up to 4%, and the recommended 500 eV by about 1% at most. Leaving out the Born charges' forces lowered it by 2 to 6%. VASP's force constants, with our own sum, gave 7% more in one cell. Twice the atoms moved GeSe₂'s by −1 ± 3%.", "at_300_k_w_per_m_k": 0.15, "its_standard_error_over_the_cells": 0.003, "by_cell_at_300_k_w_per_m_k": {"1": 0.157, "2": 0.153, "3": 0.156, "4": 0.143, "5": 0.15, "6": 0.142}, "thermal_diffusivity_at_300_k_mm2_per_s": 0.119, "by_temperature_w_per_m_k": {"100 K": 0.14, "150 K": 0.146, "200 K": 0.148, "250 K": 0.15, "300 K": 0.15, "400 K": 0.151, "500 K": 0.151, "600 K": 0.151}}, "minimum_thermal_conductivity": {"method": "Cahill and Pohl's formula, for comparison, with the speeds of sound from Voigt's averages of VASP's r²SCAN+rVV10 elastic constants. For those a learned potential proposed how the ions follow a strain.", "known_error": "It reads high. For about 35 chalcogenides, the value at 300 K was a median 1.3 times the measured one, and 1.1 to 2.1 for eight in ten. Such cells' Young's moduli average about 14% under the measured ones, so the speeds are probably a little low.", "longitudinal_and_transverse_speeds_km_per_s": [2.68, 1.52], "at_300_k_w_per_m_k": 0.31, "at_high_temperature_w_per_m_k": 0.32}, "thermodynamics": {"method": "Our harmonic sums over the same r²SCAN+rVV10 modes of our DFT code, at constant volume.", "known_error": "They weren't checked against measurements. They leave out anharmonicity, expansion, the glass transition and the configurational entropy.", "heat_capacity_j_per_g_k": {"100 K": 0.181, "150 K": 0.206, "200 K": 0.217, "250 K": 0.223, "300 K": 0.226, "400 K": 0.229, "500 K": 0.231, "600 K": 0.231}, "vibrational_entropy_at_300_k_j_per_k_and_mole_of_atoms": 44.7, "zero_point_energy_mev_per_atom": 21.5}, "vibrations": {"method": "Our sums over the same harmonic r²SCAN+rVV10 modes and Allen–Feldman diffusivities of our DFT code, with the cells pooled. A participation ratio is 1 where all atoms share a mode's energy equally.", "known_error": "They weren't checked against measurements. In four cells of various glasses, VASP's wavenumbers agreed within about 5 cm⁻¹ (root mean square). So small a cell describes the lowest band poorly, and overstates a localised mode's participation ratio.", "columns": ["per cent of the modes", "their mean diffusivity in mm²/s", "per cent of the conductivity at 300 K", "their mean participation ratio at Γ", "per cent of the infrared intensity at Γ, by the Born charges of cells 1 and 5"], "by_wavenumber_per_cm": {"0 to 20": [1.4, 0.761, 9.4, 0.29, 1.0], "20 to 40": [9.1, 0.311, 24.5, 0.45, 2.6], "40 to 60": [14.3, 0.216, 26.7, 0.5, 4.0], "60 to 80": [14.5, 0.158, 19.8, 0.5, 6.3], "80 to 100": [9.1, 0.098, 7.7, 0.38, 7.4], "100 to 120": [6.4, 0.051, 2.8, 0.22, 7.6], "120 to 140": [7.7, 0.038, 2.5, 0.21, 7.7], "140 to 160": [9.0, 0.025, 1.9, 0.17, 11.3], "160 to 180": [9.2, 0.028, 2.1, 0.17, 11.3], "180 to 200": [6.6, 0.025, 1.3, 0.14, 15.3], "200 to 220": [6.3, 0.018, 0.9, 0.11, 13.1], "220 to 240": [3.8, 0.01, 0.3, 0.06, 5.8], "240 to 260": [1.8, 0.004, 0.1, 0.04, 3.9], "260 to 280": [0.8, 0.003, 0.0, 0.03, 2.8], "280 to 300": [0.1, 0.0, 0.0, 0.02, 0.0]}}, "run_times": ["r²SCAN+rVV10 relaxation, perturbation theory with a field and Allen–Feldman sums in our DFT code, 2 runs (98 atoms): 3,254 to 3,501 s each on 16 vCPUs (AMD EPYC).", "r²SCAN+rVV10 relaxation, perturbation theory and Allen–Feldman sums in our DFT code, 4 runs (98 to 102 atoms): 3,587 to 4,456 s each on 16 vCPUs (AMD EPYC)."]}